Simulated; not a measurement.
{"formula": "PdCu2Ga8", "space_group": "C2/m", "property": "Bader charges", "method": {"name": "r²SCAN, with Bader's analysis of the density", "program": "our DFT code", "known_error": "In our tests on over 100 crystals, our DFT code's and VASP's mean charges of an element differed by 0.01 e in the median, and by about 0.3 e at most, in perchlorates, where our DFT code's match a calculation with all the electrons."}, "notes": ["Sites are numbered by element in the order of the structure's list, and are given only where an element's atoms differ by 0.05 e or more.", "A Bader charge is not an oxidation state: in a salt it's usually smaller, and in an alloy it also counts how the atoms share the space.", "Our own script averages the atoms' charges, and gives any maximum of the density on a bond between two like atoms of a non-metal or metalloid to those atoms.", "Electrons between the atoms, as in an electride, count as an atom's unless the density has a maximum there."], "structure": {"cell": {"a": 17.792, "b": 3.873, "c": 5.337, "beta": 104.36}, "sites": [["Pd", "2a", 0, 0, 0], ["Cu", "4i", 0.323, 0, 0.3055], ["Ga", "4i", 0.1055, 0, 0.4218], ["Ga", "4i", 0.1468, 0, 0.9629], ["Ga", "4i", 0.2779, 0, 0.7196], ["Ga", "4i", 0.4648, 0, 0.262]], "relaxed_in": "r²SCAN", "starting_structure": "a calculated one from the Alexandria database"}, "values": {"mean_charges_e": {"Pd": -0.79, "Cu": -0.36, "Ga": 0.19}, "charges_of_unlike_sites_e": {"Ga1": 0.3, "Ga2": 0.09, "Ga3": 0.13, "Ga4": 0.24}, "mean_basin_volumes_Å3": {"Pd": 19.6, "Cu": 14.4, "Ga": 16.2}}, "ground_state": {"method": "r²SCAN", "program": "our DFT code", "energy_above_hull_meV_per_atom": 98, "magnetic_order": "none"}, "run_times": {"this_property": ["Our DFT code, r²SCAN single point with Bader charges (11 atoms, 560 k-points): 49 s on 16 vCPUs (Intel Xeon)."]}}